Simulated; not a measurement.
{"formula": "Ba4Zr3O10", "space_group": "I4/mmm", "property": "point defect", "of": {"defect": "Ba on Zr's site", "site": ["Zr", "4e", 0, 0, 0.1399]}, "method": {"name": "HSE06 supercell at one k-point, with the atoms held where r²SCAN left them after a search in PBEsol, and corrected for its size", "program": "VASP 6.6.1, with our DFT code for the band gap and the permittivities, and pydefect 0.10.1 for the correction", "known_error": "This sort of defect wasn't checked systematically, but donors' levels deeper than 0.1 eV were 0.3 eV from measured ones on average, and anion vacancies' 0.5 eV."}, "notes": ["VASP then ran HSE06 on six of the defect's structures and on the perfect cell, with the atoms held. Those are the states that were stable in r²SCAN or might become so, and the hybrid hasn't tested any other charge. The valence-band top is the perfect cell's highest level, moved by r²SCAN's step from its k-point to the true top, and the gap of 4.7 eV is HSE06's by our DFT code.", "This Ba has no valence electron left to give once the defect's charge is −2, so at 0 and +2 the further holes are on the host's atoms. Only the nearest neighbours are listed, so longer bonds may be left out.", "The remaining notes are on the crystal's structure and ground state.", "The gap in r²SCAN is typically 20 to 30% too narrow, by our tests."], "caution": "Some of these results are doubtful; see the notes after them.", "values": {"host_band_gap_eV": 4.69, "stable_charges": null, "transition_levels": [{"charges": "+2/0", "above_valence_band_eV": null, "below_conduction_band_eV": null}, {"charges": "0/-2", "above_valence_band_eV": 1.88, "below_conduction_band_eV": 2.81}]}, "structure": {"cell": {"a": 4.204, "c": 30.258}, "sites": [["Ba", "4e", 0, 0, 0.2963], ["Ba", "4e", 0, 0, 0.4311], ["Zr", "2a", 0, 0, 0], ["Zr", "4e", 0, 0, 0.1399], ["O", "4c", 0, 0.5, 0], ["O", "4e", 0, 0, 0.0695], ["O", "4e", 0, 0, 0.2089], ["O", "8g", 0, 0.5, 0.139]], "relaxed_in": "r²SCAN", "starting_structure": "a calculated one from the Alexandria database"}, "ground_state": {"method": "r²SCAN", "program": "our DFT code", "energy_above_hull_meV_per_atom": 0, "magnetic_order": "none"}, "notes_on_the_results": {"notes": ["Charges from +2 to −2 were calculated, in a supercell of 85 atoms whose images lie 9.4 Å apart. There, at one mean-value k-point, away from Γ, VASP relaxed 20 defect structures with PBEsol, and then, with r²SCAN, the best at each charge that the defect held. A relaxation stops, often at its first step in the second functional, once it is predicted to gain under 4 meV more in the first or 8 meV in the second, and that gain is counted. One that runs out of steps may have up to 50 meV left. The size correction (after Kumagai and Oba) uses a static permittivity of 28 to 47 by axis. Of two sites it is on the one that is lowest at a charge of −2, by 0.13 eV in PBEsol. Its other charges were started only there, and on another site its levels may differ.", "The study in r²SCAN has these doubts. At a charge of +1, but for the move of the valence-band top to HSE06's, holes are bound hardly more deeply than in the perfect crystal, if at all, and may lie on the host. So that charge isn't counted. Whether a charge more positive than 0 is stable isn't known, since that turns on an energy that this method can't give. The hybrid ran only on its structures, so a level beside a charge of +1 isn't settled here either.", "As the Fermi level rises through the gap, the defect's charge seems to go from +2 to 0, then −2. (+2/0) isn't settled, and came out 0.97 eV above the valence-band top and 3.72 eV below the conduction-band bottom. It takes more than one electron at once, but there the charge +1 lies 0.09 eV higher, so near that a negative U isn't shown. (0/−2) lies 1.88 eV above the valence-band top and 2.81 eV below the conduction-band bottom. It takes more than one electron at once (negative U), and there the charge −1 lies 0.32 eV higher.", "Counting from the valence-band top, the study from r²SCAN's energies, in the same gap, has (+2/+1) at 0.81 eV; (+1/0) at 1.01 eV; (0/−2) at 1.85 eV. Not all of that study's levels are settled.", "At a charge of −2, it has 6 O at 2.41 to 2.56 Å, where Zr had 6 O at 2.09 to 2.13 Å, and lies 0.3 Å off the site, and 2 O atoms have moved 0.8 to 1.1 Å off their sites. At a charge of 0, it has 6 O at 2.43 to 2.87 Å, where Zr had 6 O at 2.09 to 2.13 Å, and lies 0.7 Å off the site, and one O atom has moved 1.9 Å away from the defect's site, and two O have formed a bond of 1.49 Å. At a charge of +2, it has 6 O at 2.43 to 2.66 Å, where Zr had 6 O at 2.09 to 2.13 Å, and lies 0.6 Å off the site, and one O atom has moved 1.7 Å away from the defect's site, and two O have formed a bond of 1.50 Å.", "At a charge of +2, HSE06 leaves a force of 0.9 eV/Å, net of any in the perfect cell, on an atom, so that state might gain up to some tenths of an eV by relaxing.", "HSE06 often makes so wide a gap too narrow, by a few tenths of an eV or, in the widest, by over 2 eV, so levels may lie further from one edge or both than is given, and one just inside the true gap may be missed."]}, "run_times": {"this_property": ["Our DFT code, r²SCAN single point (17 atoms, 49 k-points): 16 s on 4 vCPUs (Intel Xeon Platinum 8124M).", "Our DFT code, HSE06 single point with band energies (17 atoms, 25 k-points, bands at 3 k-points): 31 s on 16 vCPUs (AMD EPYC).", "Our DFT code, r²SCAN single point with band energies (17 atoms, 81 k-points, bands at 4 k-points): 5 s on 16 vCPUs (AMD EPYC).", "Our DFT code, r²SCAN DFPT Γ-point phonons, permittivity and Born charges with their ground state (17 atoms, 49 k-points, further k-points of its own for the field's response): 30 s on 16 vCPUs (AMD EPYC).", "pydefect, finite-size charge corrections, 39 runs: 2 to 8 s each on 4 vCPUs, summing to 2.2 min.", "Its runs, timed or not, include those on the perfect crystal, and the semilocal search for the defect's structures."]}}